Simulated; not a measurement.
{"formula": "In3GaO6", "space_group": "Cmc2_1", "property": "Seebeck coefficient against doping and temperature", "of": {"carriers": "holes"}, "method": {"name": "Boltzmann equation at a constant relaxation time, on HSE06's bands with spin–orbit coupling, as our own script fitted them to its levels and r²SCAN's", "program": "The DFT code and BoltzTraP2 26.3.1", "known_error": "In our only tests with gaps over 1 eV in r²SCAN, on three oxides and TiCoSb, whose gaps reach 2.2 eV, it fell short of all 14 measured coefficients, typically by a third."}, "notes": ["BoltzTraP2 interpolated the bands from 146 k-points that symmetry leaves distinct, and misses further points near the edges by about 1 meV.", "Each mass is that of one parabolic band with as many holes and the same conductivity or Seebeck coefficient.", "While one sign of carrier conducts, the coefficient depends on how the relaxation time changes with energy, and not on its length. The second set of values has scattering in proportion to the density of states, which in doped crystals missed measurements by more, nearly always falling short, and sometimes had the wrong sign.", "The highest power factor is sought among the dopings of 10¹⁷ to 10²¹ per cm³ that give the coefficient the carriers' own sign, and leave the Fermi level within 0.5 eV of the gap.", "Doping only moves the Fermi level in the static crystal's bands, which is crude at 10²¹ per cm³. Phonon drag and polarons are left out, and whether the crystal can be so doped or so heated isn't calculated.", "The remaining notes are on the crystal's structure and ground state.", "The gap of an oxide of Zn, Cd, In or tetravalent Sn in r²SCAN is often half the real one."], "caution": "Some of these results are doubtful; see the notes after them.", "values": {"net_doping_per_cm3": [1e+18, 1e+19, 1e+20, 1e+21], "seebeck_coefficient_microvolt_per_K": {"300 K": [684, 485, 288, 92], "600 K": [733, 534, 336, 133], "900 K": [764, 566, 368, 169]}, "seebeck_coefficient_with_scattering_by_density_of_states_microvolt_per_K": {"300 K": [664, 467, 281, 124], "600 K": [747, 549, 351, 146], "900 K": [762, 563, 364, 154]}, "seebeck_coefficient_by_axis_microvolt_per_K": {"a": {"300 K": [624, 426, 231, 35], "600 K": [754, 558, 365, 254], "900 K": [939, 741, 547, 377]}, "b": {"300 K": [623, 425, 226, 23], "600 K": [669, 470, 271, 71], "900 K": [725, 528, 332, 162]}, "c": {"300 K": [688, 490, 292, 94], "600 K": [734, 536, 337, 132], "900 K": [759, 561, 362, 159]}}, "conductivity_over_relaxation_time_1e18_per_ohm_m_s": {"300 K": [0.014, 0.14, 1.3, 13], "600 K": [0.013, 0.13, 1.3, 13], "900 K": [0.012, 0.12, 1.2, 12]}, "conductivity_over_relaxation_time_by_axis_1e18_per_ohm_m_s": {"a": {"300 K": [0.0011, 0.011, 0.1, 0.58], "600 K": [0.00079, 0.0078, 0.077, 0.68], "900 K": [0.0012, 0.012, 0.13, 1.6]}, "b": {"300 K": [0.0017, 0.017, 0.16, 0.78], "600 K": [0.00097, 0.0097, 0.092, 0.59], "900 K": [0.00071, 0.0071, 0.069, 0.53]}, "c": {"300 K": [0.038, 0.38, 3.8, 38], "600 K": [0.037, 0.37, 3.7, 37], "900 K": [0.035, 0.35, 3.5, 34]}}, "fermi_level_below_the_valence_band_top_eV": {"300 K": [-0.14, -0.08, -0.02, 0.08], "600 K": [-0.33, -0.21, -0.09, 0.07], "900 K": [-0.53, -0.35, -0.17, 0.04]}, "conductivity_mass_in_electron_masses": {"300 K": [2.1, 2.1, 2.1, 2.2], "600 K": [2.2, 2.2, 2.2, 2.2], "900 K": [2.3, 2.3, 2.3, 2.4]}, "seebeck_mass_in_electron_masses": {"300 K": [4.4, 4.4, 4.3, 3.3], "600 K": [3.2, 3.2, 3.1, 2.6], "900 K": [2.7, 2.7, 2.7, 2.4]}, "highest_power_factor_over_relaxation_time_1e10_W_per_m_K2_s": {"300 K": 15, "600 K": 24, "900 K": 34}, "doping_at_that_power_factor_per_cm3": {"300 K": 4e+20, "600 K": 6e+20, "900 K": 9e+20}, "seebeck_coefficient_at_that_power_factor_microvolt_per_K": {"300 K": 171, "600 K": 181, "900 K": 175}, "gap_of_these_bands_eV": 2.24}, "structure": {"cell": {"a": 8.538, "b": 10.866, "c": 5.226}, "sites": [["In", "4a", 0, 0.1008, 0], ["In", "8b", 0.1937, 0.3929, 0.0565], ["Ga", "4a", 0, 0.3061, 0.5945], ["O", "4a", 0, 0.2938, 0.2469], ["O", "4a", 0, 0.4512, 0.7831], ["O", "8b", 0.1588, 0.2278, 0.7785], ["O", "8b", 0.1634, 0.0256, 0.2713]], "relaxed_in": "r²SCAN", "starting_structure": "a calculated one from the Alexandria database"}, "ground_state": {"method": "r²SCAN", "program": "dft", "energy_above_hull_meV_per_atom": 83, "magnetic_order": "none"}, "notes_on_the_results": {"notes": ["The bands are r²SCAN's, corrected by a fit to HSE06's own levels at 38 k-points. Near the edges the fit misses a point that is left out of it by about 4 meV, on average.", "The bands have a gap of 2.24 eV, against a gap of 1.32 eV in r²SCAN with spin–orbit coupling.", "Within 0.3 eV of their top, the valence bands have maxima at Γ (one valley) and at the zone-boundary point k = (0, 1, 0) (one valley, 0.28 eV lower). Here k is in the reciprocal axes of the conventional cell. Valleys with a barrier of under 15 meV between them count as one.", "The values without an axis are for grains of all orientations side by side. It can conduct under 5% as well along a and along b as it does at best, so the coefficient there is of little use.", "The remaining notes are on the crystal's structure and ground state.", "Another structure of this formula, one from Alexandria in space group R-3, lies 64 meV per atom below the crystal."]}, "run_times": {"this_property": ["r²SCAN+SOC single point with band energies, 5 runs (20 atoms, 48 k-points): from 18 s (bands at 8 k-points) to 50 s (bands at 53 k-points) on 16 vCPUs (AMD EPYC), summing to 2.9 min.", "Gaussian-process model of a hybrid's correction to the bands, 3 runs: 2 s each on 4 vCPUs (AMD EPYC), summing to 6 s.", "HSE06+SOC single point with band energies, 3 runs (20 atoms, 16 k-points, light settings): from 3.6 min (bands at 9 k-points) to 4.5 min (bands at 12 k-points) on 16 vCPUs (AMD EPYC), summing to 12 min.", "BoltzTraP2, band interpolation and Boltzmann transport (20 atoms, 22 bands, 146 irreducible k-points): 6 s on 4 vCPUs (AMD EPYC).", "BoltzTraP2, band interpolation and search for valleys (20 atoms, 22 bands, 146 irreducible k-points): 3 s on 4 vCPUs (AMD EPYC).", "Together these used 4.0 vCPU-hours."]}}